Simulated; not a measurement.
{"formula": "CaPdZn", "space_group": "P-62m", "property": "Bader charges", "method": {"name": "r²SCAN, with Bader's analysis of the density", "program": "our DFT code", "known_error": "In our tests on over 100 crystals, our DFT code's and VASP's mean charges of an element differed by 0.01 e in the median, and by about 0.3 e at most, in perchlorates, where our DFT code's match a calculation with all the electrons."}, "notes": ["Sites are numbered by element in the order of the structure's list, and are given only where an element's atoms differ by 0.05 e or more.", "A Bader charge is not an oxidation state: in a salt it's usually smaller, and in an alloy it also counts how the atoms share the space.", "Our own script averages the atoms' charges, and gives any maximum of the density on a bond between two like atoms of a non-metal or metalloid to those atoms.", "Electrons between the atoms, as in an electride, count as an atom's unless the density has a maximum there."], "caution": "The crystal's structure or ground state is in some doubt; see the notes after the results.", "values": {"mean_charges_e": {"Ca": 1.35, "Pd": -1.26, "Zn": -0.09}, "charges_of_unlike_sites_e": {"Pd1": -1.11, "Pd2": -1.34}, "mean_basin_volumes_Å3": {"Ca": 13.6, "Pd": 27.0, "Zn": 18.8}}, "structure": {"cell": {"a": 7.084, "c": 4.102}, "sites": [["Ca", "3f", 0.4132, 0, 0], ["Pd", "1a", 0, 0, 0], ["Pd", "2d", "1/3", "2/3", 0.5], ["Zn", "3g", 0.7596, 0, 0.5]], "relaxed_in": "r²SCAN", "starting_structure": "a calculated one from the Open Quantum Materials Database"}, "ground_state": {"method": "r²SCAN", "program": "our DFT code", "energy_above_hull_meV_per_atom": 36, "magnetic_order": "none"}, "notes_on_the_results": {"notes": ["The remaining notes are on the crystal's structure and ground state.", "The crystal lies 36 meV per atom above another structure of this formula, one from the Materials Project in space group Pnma."]}, "run_times": {"this_property": ["Our DFT code, r²SCAN single point with Bader charges (9 atoms, 588 k-points): 26 s on 4 vCPUs (Intel Xeon)."]}}